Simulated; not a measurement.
{"formula": "Li2CoSiO4", "space_group": "Pna2_1", "property": "electronic permittivity and Born charges", "method": {"name": "HSE06 perturbation theory, with the ions held, on the structure from r²SCAN+U (U = 2.3 eV on Co), in its magnetic order and averaged over that order's domains", "program": "dft", "known_error": "In our tests of HSE06 on 15 magnetic insulators, beside four in which it gave no value or didn't finish, the electronic permittivity was typically 6% from the measured one, and no crystal's mean error was much over 10%, except in two compounds of Eu, whose values were 20 and 51% too high."}, "notes": ["The indices and the reflectance, at normal incidence, hold well below the gap and above the vibrations, and the polarisability is by Clausius and Mossotti's relation. A single permittivity is a mean over directions, and the single index and the reflectance follow from the mean electronic permittivity. The principal indices are listed lowest first, and the birefringence is their spread.", "Tensors have x along a and y in the plane of a and b, and a Born tensor is that of the atom at its site's listed position, with a row for each direction of the field. An element's sites are numbered in the structure's order.", "The structure's stability wasn't tested in HSE06.", "The remaining notes are on the crystal's structure and ground state.", "In our tests on oxides, the gap in r²SCAN with a U missed measured ones by 0.5 eV on average, and was about as often too wide as too narrow.", "r²SCAN+U can choose the wrong magnetic order, or give one to a crystal that really has none."], "structure": {"cell": {"a": 10.677, "b": 6.233, "c": 4.934}, "sites": [["Li", "4a", 0.0784, 0.243, 0], ["Li", "4a", 0.1621, 1.0006, 0.4997], ["Co", "4a", 0.1648, 0.4937, 0.4971], ["Si", "4a", 0.0861, 0.7502, 0.9927], ["O", "4a", 0.0588, 0.2469, 0.601], ["O", "4a", 0.0889, 0.7503, 0.6612], ["O", "4a", 0.1584, 0.5318, 0.0952], ["O", "4a", 0.1576, 0.9656, 0.1036]], "relaxed_in": "r²SCAN+U (U = 2.3 eV on Co)", "starting_structure": "a calculated one from the Materials Project"}, "values": {"electronic_permittivity": 2.87, "refractive_index": 1.69, "principal_refractive_indices": [1.669, 1.702, 1.707], "birefringence": 0.038, "reflectance_below_the_gap": 0.066, "electronic_polarisability_Å3_per_formula_unit": 7.51, "electronic_permittivity_tensor": [[2.9, 0, 0], [0, 2.79, 0], [0, 0, 2.91]], "born_charges_e": [{"site": "Li1", "mean": 1.06, "tensor": [[1.0, -0.07, 0], [-0.1, 1.11, -0.01], [-0.03, 0.06, 1.07]]}, {"site": "Li2", "mean": 1.05, "tensor": [[1.03, -0.04, -0.02], [0.01, 1.09, 0.03], [0.04, -0.03, 1.04]]}, {"site": "Co", "mean": 2.01, "tensor": [[2.13, 0.1, -0.01], [-0.17, 1.75, -0.07], [-0.12, 0.14, 2.14]]}, {"site": "Si", "mean": 3.05, "tensor": [[3.15, 0.33, -0.07], [0.22, 2.94, 0.2], [0.17, -0.33, 3.05]]}, {"site": "O1", "mean": -1.79, "tensor": [[-2.33, -0.27, -0.15], [-0.22, -1.61, 0.1], [-0.11, 0.01, -1.45]]}, {"site": "O2", "mean": -1.79, "tensor": [[-1.39, 0.07, 0.11], [0.14, -1.65, -0.27], [0.09, -0.17, -2.31]]}, {"site": "O3", "mean": -1.77, "tensor": [[-1.51, 0.16, -0.11], [0.25, -1.73, 0.27], [-0.19, 0.4, -2.08]]}, {"site": "O4", "mean": -1.82, "tensor": [[-2.09, -0.45, 0], [-0.47, -1.9, -0.23], [-0.04, -0.15, -1.46]]}]}, "ground_state": {"method": "r²SCAN+U", "program": "dft", "energy_above_hull_meV_per_atom": 0, "magnetic_order": "antiferromagnetic"}, "run_times": {"this_property": ["HSE06 single point (64 atoms, 4 k-points, spin-polarised): 11 min on 16 vCPUs (AMD EPYC).", "HSE06 DFPT permittivity and Born charges with their ground state (64 atoms, 4 k-points, spin-polarised): 45 min on 32 vCPUs (AMD EPYC).", "Together these used 27 vCPU-hours."]}}